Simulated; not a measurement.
{"formula": "BaAg2SnS4", "space_group": "I222", "property": "relaxed structure and ground state", "method": {"name": "MS2", "program": "VASP 6.6.1", "in_general": "The crystal is relaxed with density functional theory in VASP, a plane-wave PAW code, using MS2, a meta-GGA functional, with spin. DFT starts from a learned potential's guess (PET-MAD or PET-OMat) where that lies near the starting structure, and from the starting structure too where the guess goes far. A few collinear magnetic orders are tried wherever a moment survives, and the relaxation keeps the starting symmetry unless such an order lowers it. All this is at 0 K, for perfectly ordered crystals, without zero-point energy, spin–orbit coupling, a Hubbard U or long-range dispersion forces. VASP gives the energies, forces and stresses, and our own optimiser moves the atoms and the cell, with the stress corrected for the finite cutoff. In our tests, runs on one structure settled in states up to 0.17 eV per atom apart, and volumes were up to 8% too small."}, "values": {"volume_Å3_per_atom": 25.23, "density_g_per_cm3": 4.94, "formation_energy_eV_per_atom": -0.819, "band_gap_eV": 0.71, "least_direct_gap_eV": 1.12, "magnetic_order": "none"}, "structure": {"cell": {"a": 6.821, "b": 7.233, "c": 8.183}, "sites": [["Ag", "4i", 0, 0, 0.3206], ["Ba", "2b", 0.5, 0, 0], ["Sn", "2d", 0, 0.5, 0], ["S", "8k", 0.2028, 0.3084, 0.1711]], "relaxed_in": "MS2", "starting_structure": "a measured one from the Crystallography Open Database", "before_relaxation": {"space_group": "I222", "cell": {"a": 6.854, "b": 7.127, "c": 8.117}, "sites": [["Ag", "4i", 0, 0, 0.2959], ["Ba", "2b", 0.5, 0, 0], ["Sn", "2d", 0, 0.5, 0], ["S", "8k", 0.2016, 0.3057, 0.1681]]}}, "measured": ["Measured at an unlisted temperature: a = 6.854 Å, b = 7.127 Å and c = 8.117 Å (Teske and Vetter, Zeitschrift für anorganische und allgemeine Chemie 427, 200, 1976; COD 1509717). The relaxed volume is 1.8% larger. In the measured cell, the relaxed fractional coordinates put every atom within 0.20 Å of its measured place."], "notes_on_the_results": {"notes": ["Relaxed BaAg₂SnS₄: space group I222, 8 atoms in the primitive cell, 25.23 Å³ per atom, 4.94 g/cm³", "Neighbours: Ag has 4 S (2 at 2.46 and 2 at 2.90 Å, the nearest two 177° apart) and 1 Ag at 2.94 Å [AgS₄, with angles of 88, 93, 130 and 177°]. Ba has 8 S (4 at 3.32 and 4 at 3.33 Å) [BaS₈ triangular dodecahedron]. Sn has 4 S at 2.41 Å [SnS₄ tetrahedron]. S has 1 Sn at 2.41 Å, 2 Ag at 2.46 and 2.90 Å and 2 Ba at 3.32 and 3.33 Å. The shortest Ag–Sn distance is 3.71 Å and Ag–Ba 3.90 Å.", "DFT ends in this structure both from the starting structure and from a learned potential's guess.", "Formation energy: −0.819 eV per atom, from fcc Ag (space group Fm-3m), bcc Ba (space group Im-3m), white Sn (space group I4_1/amd; MS2 puts this form 43 meV per atom lower than grey Sn) and orthorhombic S₈ (space group Fddd).", "Magnetism: no moments survive from a start with parallel spins.", "Band gap (MS2): 0.71 eV, indirect, from the zone-boundary point k = (0, 0, 1) to Γ. The least direct gap is 1.12 eV, at the zone-boundary point k = (0, 0, 1). Here k is in the reciprocal axes of the conventional cell."]}, "run_times": {"this_calculation": ["VASP, MS2 single point, 4 runs (8 atoms): from 1.9 min (3×3×3 k-mesh, spin-polarised, light settings) to 4.9 min (108 k-points) on 4 vCPUs (AMD EPYC), summing to 13 min.", "The learned potential PET-OMat, finite-difference Hessian to precondition DFT's relaxation, 2 runs (8 atoms): 8 to 12 s each on 4 vCPUs (Intel Xeon).", "VASP, MS2 relaxation (8 atoms, 4×4×4 k-mesh, 3 steps): 2.9 min on 16 vCPUs (AMD EPYC).", "VASP, MS2 relaxation (8 atoms, 3×3×3 k-mesh, 4 steps): 5.2 min on 4 vCPUs (AMD EPYC).", "VASP, MS2 single point with band energies (8 atoms, 108 k-points, bands at 110 k-points): 4.8 min on 16 vCPUs (Intel Xeon).", "Together these used 3.3 vCPU-hours."]}}